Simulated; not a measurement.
{"formula": "Ag5TeO6", "space_group": "C2/m", "property": "plasma frequency and Fermi velocity", "method": {"name": "r²SCAN", "program": "The DFT code and BoltzTraP2 26.3.1", "known_error": "In our tests on 28 metals, its plasma frequencies missed the measured ones by 13% in the median and were mostly too high, most of all in the magnets Fe and FeSn, at 1.7 and 2.6 times the measured."}, "notes": ["BoltzTraP2 interpolated the bands from 1025 irreducible k-points. The sums over the Fermi surface are at 300 K, without spin–orbit coupling. The plasma frequency is Drude's, unscreened. All electrons are taken to have one mean free path λ, which isn't calculated. Correlations that make electrons heavier are left out."], "caution": "The crystal's structure or ground state is in some doubt; see the notes after the results.", "values": {"plasma_frequency_eV": 1.78, "rms_fermi_velocity_1e5_m_per_s": 2.86, "resistivity_times_mean_free_path_1e-16_ohm_m2": 44.9, "lowest_plasma_frequency_eV": 0.56, "highest_plasma_frequency_eV": 2.9, "resistivity_times_mean_free_path_along_best_axis_1e-16_ohm_m2": 17.0, "resistivity_times_mean_free_path_along_worst_axis_1e-16_ohm_m2": 443}, "structure": {"cell": {"a": 6.084, "b": 10.015, "c": 5.943, "beta": 116.1}, "sites": [["Ag", "2a", 0, 0, 0], ["Ag", "4g", 0, 0.3286, 0], ["Ag", "4h", 0, 0.1709, 0.5], ["Te", "2d", 0, 0.5, 0.5], ["O", "4i", 0.2912, 0, 0.67], ["O", "8j", 0.2065, 0.3627, 0.7317]], "relaxed_in": "r²SCAN", "starting_structure": "a calculated one from the Alexandria database"}, "ground_state": {"method": "r²SCAN", "program": "dft", "energy_above_hull_meV_per_atom": 12, "magnetic_order": "none"}, "notes_on_the_results": {"notes": ["The plasma frequency is 2.90 eV along [101], 0.92 along b and 0.56 at 3° from [10−1], with a root mean square of 1.78. On their own k-mesh, these sums have 0.20 states per eV and atom at the Fermi level.", "The resistivity times λ is 17.0 × 10⁻¹⁶ Ω m² along [101], 171 along b and 443 at 2° from [10−1], with a harmonic mean of 44.9.", "The remaining notes are on the crystal's structure and ground state.", "Another structure of this formula, one built by analogy with a form of Ag₅IO₆, in space group R-3c, lies 6 meV per atom below the crystal.", "By the formula's charges, there are holes on its Ag or its anions, which r²SCAN may spread too far. So the real crystal may have moments or a gap, as most other salts with such holes do in our calculations."]}, "run_times": {"this_property": ["r²SCAN single point with band energies, 5 runs (12 atoms, 294 k-points): from 11 s (bands at 150 k-points) to 25 s (bands at 1,025 k-points) on 16 vCPUs (AMD EPYC), summing to 89 s.", "BoltzTraP2, band interpolation and Boltzmann transport, 3 runs (12 atoms, 4 bands): from 2 s (366 irreducible k-points) to 4 s (1,025 irreducible k-points) on 4 vCPUs (AMD EPYC), summing to 9 s.", "Together these used 24 vCPU-minutes."]}}